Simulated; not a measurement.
{"formula": "Tl4Pa3NpO12", "space_group": "Im-3m", "property": "relaxed structure and formation energy", "method": {"name": "r²SCAN", "program": "dft", "known_error": "On compounds of Pa to Cm in our tests, with or without rVV10, it missed over 50 measured formation enthalpies by 0.07 to 0.08 eV per atom and 147 volumes by 2.2% on average."}, "notes": ["A learned potential took the relaxation's first steps, and DFT finished it. No distortion of lower symmetry was looked for, except any that an order of spins or orbitals brings, so the crystal may be unstable against one.", "The values with spin–orbit coupling rest on a further run, with no atom moved and the spins started along c. All the others leave it out. With Pa to Cm we haven't tested the coupling's effect on the formation energy against measurement, and it can differ much between functionals and between programs.", "The hull is built from a list of measured and predicted phases of these elements, in the same method. Most of those were relaxed by a learned potential and then loosely by DFT, which in a few left the potential's cell as it was.", "In our tests the cohesive energies of Th to Cm missed by up to 1 eV per atom.", "Without spin–orbit coupling, which lowers free atoms of Tl, Pb, Bi and Po, the cohesive energy is too high.", "A label such as O1 counts that element's sites, in the structure's order.", "The formation energy is relative to hcp Tl, tetragonal Pa, α-Np and O₂ molecules.", "Our list of phases has no other structure of this formula, so none was compared.", "Few compounds of Pa have been made, so a missing competing phase is likelier than usual.", "A partly filled 5f shell has several states in r²SCAN, and a calculation can end in one that is up to 0.1 eV per atom above the lowest, with another gap and another ranking of the magnetic orders.", "The moments on neptunium are the spins alone, without the orbital moment, which opposes the spin and is usually as large or larger. The real moments on neptunium, and their order, may be quite different, or they may vanish.", "Protactinium and neptunium have no stable isotopes, so this crystal is radioactive.", "With spin–orbit coupling a gap in r²SCAN is usually too narrow, so it needn't be nearer the real one than the gap without.", "r²SCAN can choose the wrong magnetic order, or give one to a crystal that really has none."], "caution": "Some of these results are doubtful; see the notes after them.", "values": {"formation_energy_eV_per_atom": -2.845, "energy_above_hull_meV_per_atom": 15, "cohesive_energy_eV_per_atom": 6.14, "band_gap_eV": 1.13, "density_g_per_cm3": 9.7, "volume_Å3_per_atom": 16.61, "magnetic_order": "antiferromagnetic", "kind_of_order_is_decided_in_this_method": true, "net_moment_μB_per_formula_unit": 0.0, "formation_energy_with_spin_orbit_eV_per_atom": -2.831, "band_gap_with_spin_orbit_eV": 0.95, "dimensions_of_bonding": 3, "is_polar": false, "nearest_neighbours_Å": {"Np–O": 2.16, "Pa–O": 2.18, "Tl–O": 3.08}, "neighbours": {"Tl": "12 O at 3.08 Å [TlO₁₂ cuboctahedron]", "Pa": "6 O (4 at 2.18 and 2 at 2.20 Å) [PaO₆ octahedron]", "Np": "6 O at 2.16 Å [NpO₆ octahedron]", "O1": "2 Pa at 2.18 Å (180° apart) and 4 Tl at 3.08 Å", "O2": "1 Np at 2.16 Å, 1 Pa at 2.20 Å and 4 Tl at 3.08 Å"}, "shortest_distances_of_other_pairs_Å": {"Tl–Pa": 3.78, "Tl–Np": 3.78}, "lowest_mixture_of_other_formulas": [{"formula": "TlPaO3", "space_group": "Pm-3m", "share_of_atoms": 0.75, "formation_energy_eV_per_atom": -2.948, "structure_is_from": "the Materials Project"}, {"formula": "Tl2NpO4", "space_group": "I4/mmm", "share_of_atoms": 0.175, "formation_energy_eV_per_atom": -2.129, "structure_is_by_analogy": true}, {"formula": "NpO2", "space_group": "Fm-3m", "share_of_atoms": 0.075, "formation_energy_eV_per_atom": -3.689, "structure_is_from": "the Materials Project"}], "energy_above_that_mixture_meV_per_atom": 15}, "structure": {"cell": {"a": 8.725}, "sites": [["Tl", "8c", 0.25, 0.25, 0.25], ["Pa", "6b", 0, 0.5, 0.5], ["Np", "2a", 0, 0, 0], ["O", "12d", 0.25, 0, 0.5], ["O", "12e", 0.2479, 0, 0]], "relaxed_in": "r²SCAN", "before_relaxation": {"source": "a calculated one from the Alexandria database", "space_group": "Im-3m", "cell": {"a": 8.774}, "sites": [["Tl", "8c", 0.25, 0.25, 0.25], ["Pa", "6b", 0, 0.5, 0.5], ["Np", "2a", 0, 0, 0], ["O", "12d", 0.25, 0, 0.5], ["O", "12e", 0.2476, 0, 0]]}}, "notes_on_the_results": {"notes": ["Through its 12 O, Tl shares faces with 6 Tl, 6 Pa and 2 Np, and corners with 12 Tl. Through its 6 O, Pa shares faces with 8 Tl, and corners with 4 Pa (Pa–O–Pa 180°) and 2 Np. Through its 6 O, Np shares faces with 8 Tl, and corners with 6 Pa.", "In its magnetic order, a distortion strains the crystal by up to 0.3% and shifts atoms by up to 0.07 Å, which is averaged out in the structure that is given. Before that averaging, Np has 6 O (4 at 2.12 and 2 at 2.24 Å).", "Whether the band gap is direct is left open, since the calculated cell, of 40 atoms, is nearly 8 copies of a smaller one, whose bands it folds together. r²SCAN puts the filled 5f levels of neptunium too high and the empty ones too low, so the real gap may be much wider than r²SCAN's, as it was by 1.5 to 2 eV in our tests of three dioxides.", "Spin–orbit coupling changes the gap by at most a third, and on average narrows the direct gaps by under a third of the least one, so the bands are taken not to be inverted by it. Its band edges weren't searched for again with spin–orbit coupling, so its gap with that may be too wide."]}, "run_times": {"relaxation_and_ground_state": ["The learned potential PET-OMat, first guess at the structure, which DFT may not use (20 atoms): 15 s on 4 vCPUs (Intel Xeon).", "r²SCAN single point, 10 runs (20 atoms): from 15 s (5×5×5 k-mesh, light settings) to 45 s (128 k-points, spin-polarised, light settings) on 4 vCPUs, summing to 4.9 min.", "r²SCAN single point, 10 runs (spin-polarised): from 22 s (40 atoms, 54 k-points, light settings) to 2.4 min (40 atoms, 64 k-points, light settings) on 16 vCPUs (Intel Xeon), summing to 12 min.", "r²SCAN relaxation, 3 runs (spin-polarised): from 57 s (20 atoms, 3×3×3 k-mesh, 6 steps) to 3.4 min (40 atoms, 32 k-points, 11 steps) on 16 vCPUs (Intel Xeon), summing to 5.6 min.", "r²SCAN single point with band energies, 3 runs (40 atoms, spin-polarised): from 51 s (16 k-points, bands at 11 k-points) to 81 s (75 k-points, bands at 41 k-points) on 16 vCPUs (Intel Xeon), summing to 3.4 min.", "r²SCAN+SOC single point with band energies (40 atoms, 16 k-points, bands at 11 k-points): 17 min on 16 vCPUs (Intel Xeon).", "Together these used 11 vCPU-hours."]}}